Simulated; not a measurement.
{"formula": "Pt5GaP", "space_group": "P4/mmm", "property": "relaxed structure and formation energy", "method": {"name": "r²SCAN", "program": "our DFT code", "known_error": "On alloys and other crystals with few anions or none in our tests, it missed measured formation enthalpies by 0.05 eV per atom and volumes by 1.5% on average."}, "notes": ["A learned potential took the relaxation's first steps, and DFT finished it. No distortion of lower symmetry was looked for, except any that an order of spins or orbitals brings, so the crystal may be unstable against one.", "The values with spin–orbit coupling rest on a further run, with no atom moved. All the others leave it out. In our tests on six compounds, our DFT code and VASP differed by 0.01 eV per atom on average in the coupling's effect on the formation energy.", "The hull is built from a list of measured and predicted phases of these elements, in the same method. Most of those were relaxed by a learned potential and then loosely by DFT, which in a few left the potential's cell as it was.", "In our tests the cohesive energies of 22 transition metals missed by 0.4 eV per atom on average, and a compound carries its elements' errors in proportion.", "The states at the Fermi level are averaged over about 0.1 eV.", "A label such as Pt1 counts that element's sites, in the structure's order.", "Our list of phases has no other structure of this formula, so none was compared."], "structure": {"cell": {"a": 3.913, "c": 6.888}, "sites": [["Pt", "1a", 0, 0, 0], ["Pt", "4i", 0, 0.5, 0.2903], ["Ga", "1c", 0.5, 0.5, 0], ["P", "1b", 0, 0, 0.5]], "relaxed_in": "r²SCAN", "before_relaxation": {"source": "a calculated one from the Materials Project", "space_group": "P4/mmm", "cell": {"a": 3.918, "c": 6.885}, "sites": [["Pt", "1a", 0, 0, 0], ["Pt", "4i", 0, 0.5, 0.2899], ["Ga", "1c", 0.5, 0.5, 0], ["P", "1b", 0, 0, 0.5]]}}, "values": {"formation_energy_eV_per_atom": -0.498, "energy_above_hull_meV_per_atom": 0, "cohesive_energy_eV_per_atom": 5.44, "band_gap_eV": 0.0, "states_at_fermi_level_per_eV_per_atom": 0.14, "unenhanced_sommerfeld_coefficient_mJ_per_K2_per_mol_of_atoms": 0.33, "density_g_per_cm3": 16.94, "volume_Å3_per_atom": 15.07, "magnetic_order": "none", "formation_energy_with_spin_orbit_eV_per_atom": -0.454, "band_gap_with_spin_orbit_eV": 0.0, "states_at_fermi_level_with_spin_orbit_per_eV_per_atom": 0.14, "dimensions_of_bonding": 3, "is_polar": false, "nearest_neighbours_Å": {"Pt–P": 2.43, "Pt–Ga": 2.77}, "neighbours": {"Pt1": "4 Ga at 2.77 Å and 8 Pt at 2.80 Å [cuboctahedron]", "Pt2": "2 P at 2.43 Å (107° apart), 7 Pt (4 at 2.77, 2 at 2.80 and 1 at 2.89 Å) and 2 Ga at 2.80 Å", "Ga": "12 Pt (4 at 2.77 and 8 at 2.80 Å) [cuboctahedron]", "P": "8 Pt at 2.43 Å [PPt₈ cube]"}, "shortest_distances_of_other_pairs_Å": {"Ga–Ga": 3.91}, "lowest_mixture_of_other_formulas": [{"formula": "Pt3Ga", "space_group": "P4/mbm", "share_of_atoms": 0.571, "formation_energy_eV_per_atom": -0.48, "structure_is_from": "the Materials Project"}, {"formula": "Pt5P2", "space_group": "C2/c", "share_of_atoms": 0.375, "formation_energy_eV_per_atom": -0.445, "structure_is_from": "the Materials Project"}, {"formula": "PtP2", "space_group": "Pa-3", "share_of_atoms": 0.054, "formation_energy_eV_per_atom": -0.794, "structure_is_from": "the Materials Project"}], "energy_above_that_mixture_meV_per_atom": -15}, "notes_on_the_results": {"notes": ["The formation energy is relative to fcc Pt, α-Ga and black P (measured enthalpies start from red P or else from white P, which lies higher).", "The relaxed crystal is itself among the listed phases, one from the Materials Project, and the Materials Project or the COD lists a sample in its space group.", "No lower state came from starting with parallel spins.", "Its electrons could fill whole bands, but these overlap the next by at least 1.11 eV."]}, "run_times": {"relaxation_and_ground_state": ["Our DFT code, r²SCAN single point, 5 runs (7 atoms): from 7 s (294 k-points, light settings) to 28 s (294 k-points, spin-polarised, light settings) on 4 vCPUs, summing to 74 s.", "Our DFT code, r²SCAN relaxation (7 atoms, 384 k-points, 5 steps): 47 s on 4 vCPUs (Intel Xeon).", "Our DFT code, r²SCAN single point with band energies (7 atoms, 392 k-points, bands at 205 k-points): 23 s on 4 vCPUs (Intel Xeon).", "Our DFT code, r²SCAN single point with density of states (7 atoms, 216 k-points, 1,728-point k-mesh for the density of states): 21 s on 4 vCPUs (Intel Xeon).", "Our DFT code, r²SCAN+SOC single point with density of states (7 atoms, 216 k-points, 1,728-point k-mesh for the density of states): 24 s on 16 vCPUs (AMD EPYC).", "Together these used 17 vCPU-minutes."]}}